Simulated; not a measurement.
{"formula": "La2O3", "space_group": "P-3m1", "property": "point defect", "of": {"defect": "Pd on La's site"}, "method": {"name": "r²SCAN supercell at one k-point, searched from several starting structures in PBEsol, relaxed in VASP, given its energies by single points in our DFT code, corrected for its size, and set against HSE06's band edges, with VASP's changes of energy in a larger supercell of 120 atoms", "program": "VASP 6.6.1 for the supercells' structures, with our DFT code for their energies, our DFT code for the band edges and the permittivity, and pydefect 0.10.1 for the correction", "known_error": "Twenty-nine levels of Ti to Cu, nearly all in tetrahedral semiconductors, were 0.2 eV from measured ones on average, but both in gaps of over 3.5 eV were 0.8 too high; formation energies were 0.5 eV off for Schottky and Frenkel pairs, nearly all in halides, and a like calculation of neutral oxygen vacancies was 0.8 eV off; those tests had no larger supercell and no 4d or 5d guest. All those tests but the oxygen vacancies' had VASP's energies for the supercells, and not our DFT code's. The cells weren't relaxed again in our DFT code, which would usually change the energies only slightly. A capture's relaxation and emission peak are more sensitive to that."}, "notes": ["Charges from +3 to −3 were calculated, in a supercell of 60 atoms whose images lie 10.0 Å apart. There, at one mean-value k-point, away from Γ, VASP relaxed 35 defect structures with PBEsol, and then, with r²SCAN, the best at each charge that the defect held. A relaxation stops, often at its first step in the second functional, once it is predicted to gain under 4 meV more in the first or 8 meV in the second, and that gain is counted. One that runs out of steps may have up to 50 meV left. The size correction (after Kumagai and Oba) uses a static permittivity of 26 to 27 by axis.", "The remaining notes are on the crystal's structure and ground state.", "The gap in r²SCAN is typically 20 to 30% too narrow, by our tests."], "structure": {"cell": {"a": 3.935, "c": 6.126}, "sites": [["La", "2d", "1/3", "2/3", 0.2461], ["O", "1a", 0, 0, 0], ["O", "2d", "1/3", "2/3", 0.6461]], "relaxed_in": "r²SCAN", "starting_structure": "a calculated one from the Materials Project"}, "values": {"host_band_gap_eV": 5.29, "stable_charges": [3, 2, 1, -1, -3], "further_charges_may_be_stable": true, "transition_levels": [{"charges": "+3/+2", "above_valence_band_eV": 0.86, "below_conduction_band_eV": 4.43}, {"charges": "+2/+1", "above_valence_band_eV": 0.88, "below_conduction_band_eV": 4.41}, {"charges": "+1/-1", "above_valence_band_eV": 1.5, "below_conduction_band_eV": 3.78}, {"charges": "-1/-3", "above_valence_band_eV": 3.27, "below_conduction_band_eV": 2.02}], "formation_energy_with_fermi_level_at_valence_band_top_eV": {"+3": -1.21, "+2": -0.34, "+1": 0.54, "0": 2.19, "-1": 3.55, "-2": 6.97, "-3": 10.09}, "formation_energy_with_fermi_level_in_mid_gap_eV": 0.91, "growth_for_these_energies": {"favours_the_defect": "most", "chemical_potentials_from_elements_at_0_K_eV": {"Pd": -0.5, "La": -7.56}, "in_equilibrium_with": ["O₂ gas at 1000 K and 1 bar", "solid La₂Pd₂O₅ from the Materials Project"]}, "unpaired_electrons": {"+3": null, "+2": 1, "+1": 0, "-1": 0, "-3": 0}, "capture_of_a_carrier": {"charge_before": -3, "captures": "hole", "zero_phonon_line_eV": 3.11, "relaxation_energy_eV": 1.05, "mean_phonon_energy_meV": 37, "huang_rhys_factor": null, "classical_barrier_to_nonradiative_capture_eV": null, "emission_peak_if_radiative_eV": 2.06, "emission_width_at_300_K_eV": 0.59}}, "ground_state": {"method": "r²SCAN", "program": "our DFT code", "energy_above_hull_meV_per_atom": 0, "magnetic_order": "none"}, "notes_on_the_results": {"notes": ["Aligned by the mean electrostatic potential, HSE06's valence-band top lies 0.69 eV below r²SCAN's, and its conduction-band bottom 0.36 eV above r²SCAN's, whose gap is 4.24 eV with the supercell's settings. Unless it is said below, a deep level stays put while those edges move, so its depth changes by that edge's shift.", "The formation energies and levels are from single points in our DFT code with r²SCAN, at the same k-point, on the structures that VASP relaxed: the perfect cell's and the defect's at charges of +3, +2, +1, 0, −1, −2 and −3. The elements' energies are our DFT code's too, as the chemical potentials are. The structures, the spins, the orbitals that decide which states count, the changes in the larger supercell and the relaxation that follows a capture are VASP's. So are r²SCAN's own gap and band edges above, and the energy by which the perfect crystal traps a carrier, which therefore compares only roughly with the energies here.", "With r²SCAN, VASP also relaxed the states that are stable or nearly so in a larger supercell, of 120 atoms whose images lie 13.6 Å apart, and corrected them likewise. That changed their energies by −0.07 eV at +3, −0.04 eV at +2, −0.16 eV at +1, +0.03 eV at 0, +0.04 eV at −1, +0.06 eV at −2 and +0.13 eV at −3. The results include those changes, while the structures, the relaxation that follows a capture and any other state's energy are the first cell's. Counting from the valence-band top, the first cell alone gave (+3/+2) at 0.83 eV; (+2/+1) at 1.00 eV; (+1/−1) at 1.41 eV; (−1/−3) at 3.22 eV. A still larger cell might move (+2/+1) by up to as much again, either way.", "The level (+1/−1) takes more than one electron at once (negative U), and there the charge 0 lies 0.14 eV higher. The level (−1/−3) takes more than one electron at once (negative U), and there the charge −2 lies 0.16 eV higher.", "At a charge of −1, it has 4 O at 2.01 to 2.10 Å, where La had 7 O at 2.37 to 2.73 Å (of which 3 O are now 3.55 to 3.86 Å away), and lies 1.1 Å off the site. At a charge of +1, it has 6 O at 2.10 to 2.14 Å, where La had 7 O at 2.37 to 2.73 Å (of which 1 O is now 3.83 Å away), and lies 0.3 Å off the site, and one O atom has moved 1.1 Å away from the defect's site. At a charge of −3, it has 3 O at 2.05 to 2.80 Å, where La had 7 O at 2.37 to 2.73 Å (of which 4 O are now 3.11 to 3.95 Å away), and lies 1.2 Å off the site, and one O atom has moved 1.1 Å away from the defect's site. At a charge of +2, with one unpaired electron and 72% of the atoms' spin on one Pd and one O, it has 5 O at 1.97 to 2.40 Å, where La had 7 O at 2.37 to 2.73 Å (of which 2 O are now 3.38 to 3.71 Å away), and lies 0.9 Å off the site, and one O atom has moved 2.0 Å off its site, and two O have formed a bond of 1.47 Å. At a charge of +3, it has 5 O at 1.93 to 2.09 Å, where La had 7 O at 2.37 to 2.73 Å (of which 2 O are now 3.08 to 3.58 Å away), and lies 0.7 Å off the site, and one O atom has moved 1.9 Å off its site, and two O have formed a bond of 1.46 Å.", "At a charge of −3 the defect can capture a hole from the valence-band top, which frees 3.11 eV. The atoms then move, by 4.2 amu^½ Å in mass-weighted distance, and give 1.05 eV to phonons, so the emission peaks at 2.06 eV. Of that relaxation, 0.29 eV is the correction for the cell's size, mostly for the ions' polarisation beyond it. The motion and its forces are only those within the cell. By the forces that set off that motion, the phonons' mean energy is 37 meV. That makes the band 0.47 eV wide at half its height in the cold, and 0.59 eV at 300 K. The classical barrier to capture and the Huang–Rhys factor are too sensitive to the small forces that were left on the initial structure to be given. Any error in HSE06's gap passes into these energies. This capture is at the level (−2/−3), 3.11 eV above the valence-band top and 2.17 eV below the conduction-band bottom. That isn't among the levels above, since the state at a charge of −2 misses being stable by 0.16 eV where it comes nearest. In that state, with one unpaired electron and 71% of the atoms' spin on one Pd, it has 3 O at 2.07 to 2.33 Å, where La had 7 O at 2.37 to 2.73 Å (of which 4 O are now 2.99 to 3.76 Å away), and lies 1.1 Å off the site, and one O atom has moved 0.7 Å away from the defect's site. Stiff modes rule the phonons' mean energy, so a Huang–Rhys factor made from it would be a lower bound. This isn't the light of a transition within Pd's own d or f shells, which wasn't calculated. The hole is taken from its band's edge, though by this method it first traps itself in this crystal, by 0.50 eV, which would lower the zero-phonon line by as much. In our tests in GaN, this method's emission peaks were 0.15 to 0.9 eV too low.", "Where Pd has a partly filled d or f shell, its levels are less sure, since r²SCAN misplaces such a shell. The spin isn't settled, since in the first supercell, with two unpaired electrons the charge of +3 lies only about 0.09 eV higher than with none. Much of the conduction-band bottom lies on La, whose 4f levels r²SCAN misplaces, so the defect's levels are less sure than usual.", "O₂ is taken as no richer than at 1000 K and 1 bar, and all else is at 0 K. With the Fermi level less than 0.40 eV above the valence-band top, or less than 1.93 eV below the conduction-band bottom, its energy is below zero, so it would form until it had pushed the Fermi level back.", "The charge +2 is stable by only 0.01 eV, which is within this method's error, so it may not be stable at all. No charge more positive than +3 was calculated, though it may reach one, so a level may be missing, and the formation energy too high. Each charge's spin was chosen at a k-point that splits degenerate levels, and in PBEsol unless another came close there, so a higher one may be the true one. Only the nearest neighbours are listed, so longer bonds may be left out. HSE06 often makes so wide a gap too narrow, by a few tenths of an eV or, in the widest, by over 2 eV, so levels may lie further from one edge or both than is given, and one just inside the true gap may be missed. The edges' error also passes into the formation energies of charged states, and of those with a shallow or localised carrier."]}, "run_times": {"this_property": ["Our DFT code, r²SCAN single point, 9 runs: from 5 s (5 atoms, 144 k-points) to 92 s (60 atoms, 1 k-point, spin-polarised, charged cell) on 4 vCPUs, summing to 7.0 min.", "Our DFT code, HSE06 single point with band energies (5 atoms, 75 k-points, bands at 7 k-points): 27 s on 16 vCPUs (AMD EPYC).", "Our DFT code, r²SCAN single point with band energies (5 atoms, 288 k-points, bands at 4 k-points): 5 s on 4 vCPUs (AMD EPYC).", "Our DFT code, r²SCAN DFPT Γ-point phonons, permittivity and Born charges with their ground state (5 atoms, 144 k-points, further k-points of its own for the field's response): 17 s on 4 vCPUs (AMD EPYC).", "pydefect, finite-size charge corrections, 47 runs: 1 to 3 s each on 4 vCPUs (AMD EPYC), summing to 1.8 min.", "Its runs, timed or not, include those on the perfect crystal, and any on an element, but not those behind its hull of competing phases."]}}